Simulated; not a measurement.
{"formula": "Cs3In2Cl9", "space_group": "R-3c", "property": "pair of antisites", "of": {"defect": "Cs and In on each other's sites", "ends_as": "another defect, in which an exchanged atom lies far from the site that it was given", "charge": 0}, "method": {"name": "r²SCAN+rVV10 supercell, relaxed in a fixed cell", "program": "dft", "known_error": "It wasn't checked against measurement; in our tests larger cells changed it by up to 0.52 eV, and may change it by more where the two atoms aren't neighbours or leave their sites."}, "notes": ["Two nearby atoms of unlike elements, from among Cs and In, were exchanged in a supercell of 84 atoms that repeats every 12.6 Å, and all atoms were relaxed in the fixed cell.", "Only the neutral defect was calculated, though in a crystal with a gap a charged one may cost less.", "The remaining notes are on the crystal's structure and ground state.", "The gap of a halide in r²SCAN+rVV10 is typically 25 to 35% too narrow, by our tests."], "caution": "Some of these results are doubtful; see the notes after them.", "structure": {"cell": {"a": 12.637, "c": 18.01}, "sites": [["Cs", "18e", 0.3398, 0, 0.25], ["In", "12c", 0, 0, 0.1505], ["Cl", "18e", 0.8456, 0, 0.25], ["Cl", "36f", 0.0036, 0.1733, 0.4117]], "relaxed_in": "r²SCAN+rVV10", "starting_structure": "a measured one from the Crystallography Open Database"}, "values": {"energy_to_exchange_two_nearby_atoms_eV": 2.52}, "ground_state": {"method": "r²SCAN+rVV10", "program": "dft", "energy_above_hull_meV_per_atom": 0, "magnetic_order": "none"}, "notes_on_the_results": {"notes": ["The cheapest pair is Cs–In (4.34 Å), whose exchange takes 2.52 eV.", "The exchanged In ends 1.9 Å and the exchanged Cs ends 1.9 Å from the site that it was given, so the energy is that of what the swap turns into, and not of a plain pair of antisites. The distances that shorten by 0.4 Å or more, to under 3.6 Å, are 1 Cl–In from 3.61 to 2.31 Å, 2 Cl–In from 3.65 to 2.49 Å, 2 Cl–Cs from 4.82 to 3.53 Å, 1 Cl–In from 3.73 to 2.53 Å, 1 Cl–In from 3.62 to 2.60 Å, 1 Cl–Cl from 5.12 to 3.38 Å and 2 more, which may include new bonds. In all, 1 In, 1 Cs and 1 Cl move by 1.9 to 3.6 Å.", "The crystal's gap in r²SCAN+rVV10 is 4.10 eV, and the swap leaves 6.0 electrons in it, about 1.0 eV above the valence band, and 2.0 empty states in it, about 3.7 eV above the valence band. Further filled levels lie up to about 0.2 eV above the valence band.", "A learned potential (PET-OMat) gave DFT its first guess, and found no other low minimum by pushing the atoms around this pair, leaving aside any in which it goes back. A further pair was relaxed only with that potential, which can't rule out Cs–In (4.65 Å)."]}, "run_times": {"this_property": ["The learned potential PET-OMat, relaxations of a supercell with an antisite pair (84 atoms, 2 defect positions): 99 s on 16 vCPUs (Intel Xeon).", "r²SCAN+rVV10 relaxation in a fixed cell, 2 runs (84 atoms, 4 k-points): 87 s (5 steps) and 2.5 min (11 steps) on 16 vCPUs (Intel Xeon).", "r²SCAN+rVV10 single point, 3 runs (84 atoms): from 55 s (4 k-points, spin-polarised) to 99 s (9 k-points) on 16 vCPUs (Intel Xeon), summing to 4.1 min.", "r²SCAN+rVV10 single point, 2 runs (28 atoms): 26 s (12 k-points) and 31 s (27 k-points) on 4 vCPUs (Intel Xeon).", "Together these used 2.7 vCPU-hours.", "Its runs, timed or not, include those on the perfect crystal."]}}